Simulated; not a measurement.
{"formula": "Cs2CaH4", "space_group": "I4/mmm", "property": "Bader charges", "method": {"name": "r²SCAN, with Bader's analysis of the density", "program": "our DFT code", "known_error": "In our tests on over 100 crystals, our DFT code's and VASP's mean charges of an element differed by 0.01 e in the median, and by about 0.3 e at most, in perchlorates, where our DFT code's match a calculation with all the electrons."}, "notes": ["A Bader charge is not an oxidation state: in a salt it's usually smaller, and in an alloy it also counts how the atoms share the space.", "Our own script averages the atoms' charges, and gives any maximum of the density on a bond between two like atoms of a non-metal or metalloid to those atoms.", "The remaining notes are on the crystal's structure and ground state.", "The gap in r²SCAN is typically 20 to 30% too narrow, by our tests."], "values": {"mean_charges_e": {"Cs": 0.77, "Ca": 1.51, "H": -0.76}, "mean_basin_volumes_Å3": {"Cs": 40.2, "Ca": 14.5, "H": 16.8}}, "structure": {"cell": {"a": 4.59, "c": 15.526}, "sites": [["Cs", "4e", 0, 0, 0.352], ["Ca", "2a", 0, 0, 0], ["H", "4c", 0, 0.5, 0], ["H", "4e", 0, 0, 0.1481]], "relaxed_in": "r²SCAN", "starting_structure": "a calculated one from the Materials Project"}, "ground_state": {"method": "r²SCAN", "program": "our DFT code", "energy_above_hull_meV_per_atom": 0, "magnetic_order": "none"}, "run_times": {"this_property": ["Our DFT code, r²SCAN single point with Bader charges (7 atoms, 243 k-points): 5 s on 4 vCPUs (AMD EPYC)."]}}